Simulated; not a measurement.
{"material": "amorphous SiO₂/largely crystalline HfO₂ with an oxide layer of 50% Ga and 50% Yb", "family": "dipole layers between amorphous silica and largely crystalline hafnia", "design": {"dopant": "Ga", "codopant": "Yb", "share": 50}, "added_cations_1e14_per_cm2": {"Ga": 3.63, "Yb": 3.63}, "method": "Learned potentials made this structure. NEP89 quenched the two films, and PET-MAD relaxed them, and then, with every mass set to 25 u, melted the middle of the stack at 5000 K, held it at 3200 K for 4.5 ps, cooled it to 1400 K in 9 ps and then to 100 K, and relaxed it. r²SCAN in VASP at 420 eV (PAW, Γ point, dipole correction) then relaxed it for up to 12 steps, towards 0.12 eV/Å. Atoms tagged 0 stayed where the potentials put them, and those tagged 2 moved as one body. A threshold shift is the vacuum step of a blank, which is the same stack with a layer of HfO₂, less this stack's. The learned potential is poor for open 4f shells, so it melted Lu in place of Yb, and only the DFT relaxation tells the two apart. There Yb is trivalent, with its 4f electrons held in the core, so their levels are left out of the gap. Our DFT code has no PAW file of Eu, Gd or Yb with 4f in the core, so VASP calculated these cells. The undoped ones are our DFT code's.", "check_against_measurements": "This method missed its check: for six elements, differences between mean shifts were 0.32 V off, where 0.25 was allowed and predicting no change gives 0.44. That supports a large change's direction, and not its size. The other quantities are unchecked. No measured shift was compared for Ga. No measured shift was compared for Yb.", "limits": "There is no silicon channel, gate metal or fixed charge, and the layer was put at the interface by hand. The potentials have no explicit long-range electrostatics. PET-MAD's energies favour large dipoles more than r²SCAN's do, so it probably exaggerates differences between layers. The slab's free faces can set its gap. The melt's height is fixed by an assumed volume for each oxide, which the added thickness mostly repeats.", "note": "This is one small glass. Its step scatters from glass to glass by 0.6 to 1.2 V, depending on the layer, so only the mean of many is a prediction. A state's shares are of its weight inside VASP's PAW spheres, and another division would give other shares.", "zero_of_the_shifts": "The blank only adds HfO₂ to HfO₂, which should shift nothing, yet its vacuum step lies 0.26 ± 0.05 V from that of the stack with no layer, for an unknown cause. So the zero of these shifts is unsure by about that much, and those from the blank were mostly more negative than the measured ones.", "threshold_shift_of_all_cells_V": {"mean": 0.029, "standard_error": 0.077, "cells": 128, "mean_from_the_stack_with_no_layer": 0.294}, "r2SCAN": {"vacuum_step_hafnia_less_silica_eV": -1.508, "slab_gap_eV": 3.95, "highest_filled_state_shares": {"O": 0.93, "Si": 0.0, "Hf": 0.04, "Ga": 0.0, "Yb": 0.02}, "lowest_empty_state_shares": {"O": 0.22, "Si": 0.0, "Hf": 0.64, "Ga": 0.01, "Yb": 0.13}, "threshold_shift_V": 0.741, "largest_force_left_eV_per_angstrom": 0.225, "dopants": {"Ga": {"effective_coordination_number": 4.2, "oxygen_bond_angstrom": 1.87, "share_of_its_oxygens_on_Si": 0.38, "share_of_its_oxygens_on_Hf": 0.62}, "Yb": {"effective_coordination_number": 4.72, "oxygen_bond_angstrom": 2.172, "share_of_its_oxygens_on_Si": 0.43, "share_of_its_oxygens_on_Hf": 0.67}}, "Si_O_Si_bridges": 41, "oxygens_on_one_Si": 15, "O_O_bonds": 0}, "structure_from_the_learned_potentials": {"cell_angstrom": [10.5, 10.5, 29.0], "elements": "O Si Si O O Si Si O O Si O O O O O O Si Si O O O O O Si O O O O O Si O O Si Si Si O O O O O Si O Si O O Si O Si O O O O O O Si Si Si O Si O Si O O O O O Si Si Si O O O O O Hf O O O O O Hf O Hf O Hf O O O O Hf O O O O O Hf O Hf Hf O Hf O O Hf Hf O O O O Hf O O Hf O O Hf Hf O Hf Hf O Hf Hf O O O Hf O O O O Hf O Hf O O Hf Hf O O O O O O O Ga O Yb Yb O O Yb Yb O O O O Ga O O O Ga Ga O", "tags": "10001001011011011111001100001111101001110010110010011001110010110010011122221221212122121122222112222121121211221221121211111121211221122211111111111111111111111111", "positions_angstrom": [[0.383, 3.48, 10.539], [0.858, 0.258, 6.652], [0.683, 7.931, 6.304], [0.767, 7.976, 7.934], [6.658, 1.103, 12.822], [5.648, 7.048, 6.558], [1.409, 3.101, 6.717], [8.048, 5.337, 12.476], [6.904, 7.275, 5.506], [4.005, 4.055, 11.718], [10.047, 9.493, 9.811], [8.52, 2.298, 8.179], [4.705, 0.375, 14.412], [5.501, 9.691, 11.642], [2.857, 6.079, 8.023], [4.576, 7.393, 10.287], [2.218, 1.74, 12.317], [6.717, 0.285, 11.372], [1.474, 7.012, 12.551], [6.651, 5.886, 15.139], [10.346, 3.455, 6.458], [1.143, 9.414, 5.77], [3.499, 2.733, 12.649], [10.446, 7.569, 12.588], [4.306, 6.373, 5.902], [8.108, 4.556, 6.958], [7.948, 8.412, 7.591], [8.141, 2.042, 5.706], [10.496, 9.19, 12.411], [7.644, 2.605, 9.571], [8.326, 0.77, 17.742], [3.561, 5.405, 12.498], [8.147, 6.32, 11.155], [8.178, 8.204, 5.97], [5.78, 8.314, 10.766], [1.36, 10.481, 8.174], [1.685, 6.778, 5.776], [2.207, 1.594, 10.697], [6.433, 9.218, 9.562], [8.108, 9.976, 11.473], [8.206, 0.493, 6.26], [6.148, 6.028, 7.706], [8.557, 0.57, 16.11], [6.993, 0.261, 7.354], [2.41, 0.618, 13.462], [9.7, 10.042, 11.291], [1.627, 2.932, 8.304], [8.802, 3.104, 6.783], [9.609, 7.031, 11.307], [5.395, 8.51, 7.288], [6.852, 3.969, 9.209], [9.254, 2.908, 13.189], [5.562, 3.927, 11.634], [9.749, 0.4, 6.774], [2.838, 5.842, 6.43], [1.811, 3.022, 9.91], [9.991, 2.653, 11.702], [8.15, 5.973, 9.517], [6.639, 9.308, 8.023], [1.596, 1.596, 6.084], [6.308, 0.184, 14.209], [2.412, 4.269, 6.144], [6.907, 7.368, 11.399], [6.702, 1.353, 10.123], [9.667, 7.594, 5.78], [8.064, 9.692, 5.265], [2.751, 6.472, 13.371], [0.899, 9.18, 9.025], [7.376, 5.182, 8.275], [8.476, 2.934, 10.934], [9.785, 1.726, 15.946], [3.06, 3.989, 10.363], [4.622, 6.652, 21.924], [4.292, 8.401, 23.735], [3.143, 10.152, 23.309], [7.101, 4.902, 23.688], [6.981, 5.099, 17.96], [9.545, 8.404, 23.732], [7.143, 10.155, 21.729], [3.762, 7.301, 19.029], [0.48, 1.402, 22.202], [8.316, 8.224, 18.838], [5.736, 4.901, 22.21], [1.265, 6.407, 17.585], [3.146, 3.151, 23.306], [1.848, 4.907, 23.685], [1.373, 8.919, 15.426], [7.149, 6.646, 21.727], [4.266, 4.864, 16.785], [4.688, 1.137, 18.405], [4.619, 3.152, 21.916], [4.618, 10.154, 21.924], [9.871, 6.655, 21.919], [1.847, 1.402, 23.675], [9.544, 4.907, 23.735], [1.729, 10.278, 19.542], [1.019, 8.394, 19.97], [8.399, 6.652, 23.312], [5.734, 1.404, 22.214], [9.542, 1.398, 23.73], [8.398, 3.153, 23.317], [5.786, 9.885, 18.441], [1.894, 3.156, 21.722], [1.983, 3.297, 19.664], [3.705, 2.148, 14.833], [7.15, 3.152, 21.731], [3.204, 1.682, 19.623], [9.87, 3.156, 21.927], [0.612, 1.545, 20.002], [10.136, 1.852, 18.096], [9.864, 10.152, 21.914], [7.103, 8.402, 23.681], [6.217, 4.082, 16.16], [1.894, 10.149, 21.722], [1.898, 6.651, 21.722], [7.007, 3.295, 19.484], [8.711, 5.692, 14.824], [4.288, 1.406, 23.735], [1.734, 4.832, 16.318], [3.146, 6.651, 23.31], [3.285, 9.945, 18.457], [2.963, 9.418, 14.595], [4.881, 5.657, 18.507], [5.316, 3.247, 14.578], [0.742, 4.936, 20.129], [8.92, 6.757, 16.513], [0.485, 4.906, 22.208], [1.926, 3.029, 15.21], [1.851, 8.404, 23.679], [9.032, 9.608, 15.808], [5.964, 2.753, 17.799], [8.398, 10.151, 23.311], [7.1, 1.406, 23.69], [1.837, 6.551, 19.512], [2.429, 5.898, 14.83], [4.291, 4.898, 23.729], [0.484, 8.405, 22.204], [5.732, 8.403, 22.21], [3.738, 7.787, 13.634], [6.144, 1.49, 20.022], [5.774, 4.794, 20.12], [8.885, 2.986, 19.096], [5.817, 7.299, 17.392], [3.844, 1.548, 16.668], [7.895, 3.79, 15.132], [7.637, 6.9, 17.813], [0.948, 2.635, 12.783], [7.597, 10.077, 19.4], [7.112, 3.423, 12.986], [6.622, 9.128, 14.221], [9.752, 7.132, 13.949], [10.394, 8.448, 16.819], [5.537, 7.608, 15.04], [2.1, 8.613, 9.948], [7.193, 0.987, 15.326], [3.16, 4.844, 19.289], [10.441, 4.623, 15.371], [0.056, 2.887, 14.585], [4.113, 8.808, 16.093], [10.156, 1.057, 11.388], [0.39, 10.371, 18.061], [4.496, 8.635, 17.892], [3.116, 7.303, 9.284], [1.117, 3.257, 17.82]]}, "structure_after_r2SCAN": {"cell_angstrom": [10.5, 10.5, 29.0], "elements": "O Si Si O O Si Si O O Si O O O O O O Si Si O O O O O Si O O O O O Si O O Si Si Si O O O O O Si O Si O O Si O Si O O O O O O Si Si Si O Si O Si O O O O O Si Si Si O O O O O Hf O O O O O Hf O Hf O Hf O O O O Hf O O O O O Hf O Hf Hf O Hf O O Hf Hf O O O O Hf O O Hf O O Hf Hf O Hf Hf O Hf Hf O O O Hf O O O O Hf O Hf O O Hf Hf O O O O O O O Ga O Yb Yb O O Yb Yb O O O O Ga O O O Ga Ga O", "tags": "10001001011011011111001100001111101001110010110010011001110010110010011122221221212122121122222112222121121211221221121211111121211221122211111111111111111111111111", "positions_angstrom": [[0.352, 3.612, 10.455], [0.858, 0.258, 6.652], [0.683, 7.931, 6.304], [0.767, 7.976, 7.934], [6.619, 1.235, 12.782], [5.648, 7.048, 6.558], [1.409, 3.101, 6.717], [8.136, 5.45, 12.423], [6.904, 7.275, 5.506], [4.052, 4.247, 11.657], [10.037, 9.582, 9.765], [8.52, 2.298, 8.179], [4.678, 0.661, 14.427], [5.527, 9.747, 11.636], [2.857, 6.079, 8.023], [4.577, 7.452, 10.288], [2.251, 1.968, 12.283], [6.731, 0.355, 11.377], [1.512, 7.06, 12.341], [6.736, 6.209, 15.058], [10.346, 3.455, 6.458], [1.143, 9.414, 5.77], [3.537, 2.952, 12.608], [10.519, 7.692, 12.422], [4.306, 6.373, 5.902], [8.108, 4.556, 6.958], [7.948, 8.412, 7.591], [8.141, 2.042, 5.706], [10.606, 9.309, 12.297], [7.637, 2.61, 9.556], [8.394, 1.17, 17.631], [3.676, 5.604, 12.465], [8.188, 6.418, 11.092], [8.178, 8.204, 5.97], [5.785, 8.366, 10.764], [1.36, 10.481, 8.174], [1.685, 6.778, 5.776], [2.261, 1.772, 10.676], [6.46, 9.24, 9.562], [8.16, 10.115, 11.493], [8.206, 0.493, 6.26], [6.148, 6.028, 7.706], [8.599, 0.934, 16.001], [6.993, 0.261, 7.354], [2.399, 0.876, 13.447], [9.747, 10.179, 11.241], [1.627, 2.932, 8.304], [8.802, 3.104, 6.783], [9.637, 7.16, 11.171], [5.395, 8.51, 7.288], [6.852, 3.969, 9.209], [9.273, 3.01, 13.133], [5.605, 4.074, 11.557], [9.749, 0.4, 6.774], [2.838, 5.842, 6.43], [1.816, 3.172, 9.883], [10.004, 2.772, 11.643], [8.154, 5.995, 9.487], [6.639, 9.308, 8.023], [1.596, 1.596, 6.084], [6.273, 0.408, 14.219], [2.412, 4.269, 6.144], [6.931, 7.432, 11.382], [6.687, 1.374, 10.095], [9.667, 7.594, 5.78], [8.064, 9.692, 5.265], [2.786, 6.684, 13.242], [0.899, 9.18, 9.025], [7.376, 5.182, 8.275], [8.468, 2.96, 10.91], [9.824, 2.083, 15.846], [3.037, 4.193, 10.341], [4.707, 7.176, 21.752], [4.377, 8.925, 23.563], [3.228, 10.676, 23.137], [7.186, 5.426, 23.517], [7.071, 5.484, 17.83], [9.63, 8.929, 23.56], [7.228, 10.679, 21.558], [3.841, 7.737, 18.882], [0.565, 1.926, 22.031], [8.49, 8.668, 18.591], [5.821, 5.425, 22.039], [1.289, 6.827, 17.449], [3.231, 3.675, 23.135], [1.934, 5.431, 23.513], [1.36, 9.23, 15.334], [7.234, 7.17, 21.556], [4.469, 5.388, 16.576], [4.768, 1.592, 18.365], [4.704, 3.676, 21.744], [4.703, 10.679, 21.753], [9.956, 7.179, 21.747], [1.932, 1.926, 23.503], [9.629, 5.431, 23.564], [1.803, 10.772, 19.394], [1.122, 8.878, 19.8], [8.484, 7.176, 23.14], [5.819, 1.928, 22.042], [9.627, 1.922, 23.559], [8.483, 3.677, 23.145], [5.885, 10.328, 18.366], [1.979, 3.68, 21.551], [2.036, 3.778, 19.505], [3.741, 2.456, 14.789], [7.235, 3.676, 21.559], [3.246, 2.162, 19.513], [9.955, 3.68, 21.755], [0.671, 2.033, 19.856], [10.188, 2.283, 17.962], [9.949, 10.676, 21.742], [7.188, 8.926, 23.509], [6.258, 4.411, 16.042], [1.979, 10.673, 21.55], [1.983, 7.176, 21.551], [7.088, 3.788, 19.353], [8.726, 5.966, 14.685], [4.374, 1.93, 23.563], [1.645, 5.197, 16.2], [3.231, 7.175, 23.138], [3.397, 10.408, 18.387], [2.948, 9.674, 14.499], [4.969, 6.106, 18.348], [5.352, 3.532, 14.494], [0.84, 5.433, 19.975], [9.02, 7.086, 16.349], [0.57, 5.43, 22.036], [1.97, 3.37, 15.125], [1.936, 8.928, 23.507], [9.084, 9.98, 15.677], [6.027, 3.184, 17.72], [8.482, 10.675, 23.139], [7.185, 1.93, 23.518], [1.932, 7.027, 19.34], [2.433, 6.179, 14.718], [4.376, 5.422, 23.558], [0.569, 8.93, 22.032], [5.817, 8.927, 22.039], [3.692, 8.046, 13.518], [6.202, 1.988, 19.912], [5.843, 5.293, 19.976], [8.942, 3.41, 18.959], [5.93, 7.735, 17.312], [3.927, 2.04, 16.649], [7.92, 4.082, 15.01], [7.76, 7.27, 17.653], [0.987, 2.896, 12.692], [7.725, 10.477, 19.256], [7.143, 3.558, 12.943], [6.543, 9.348, 14.281], [9.829, 7.311, 13.794], [10.391, 8.814, 16.753], [5.436, 7.782, 15.016], [2.076, 8.608, 9.969], [7.187, 1.287, 15.26], [3.217, 5.283, 19.025], [10.437, 4.915, 15.252], [0.116, 3.167, 14.474], [4.059, 9.078, 16.021], [10.249, 1.18, 11.353], [0.461, 10.836, 17.935], [4.591, 9.092, 17.781], [3.077, 7.259, 9.341], [1.141, 3.691, 17.684]]}, "run_times": ["melt and quench of 2 cells with the learned potential PET-MAD, 64 runs (164 atoms): 2,583 to 5,877 s each on 4 vCPUs (AMD EPYC, Intel Xeon).", "r²SCAN relaxation in VASP, 128 runs (164 atoms): 961 to 6,635 s each on 16 vCPUs (AMD EPYC, Intel Xeon).", "HSE06 single point in VASP, 4 runs (164 atoms): 1,147 to 1,885 s each on 16 vCPUs (AMD EPYC, Intel Xeon)."]}